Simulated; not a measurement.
{"film": "amorphous In–Zn oxide (In:Zn = 1:1)", "defect": "an oxygen vacancy", "method": "Plane-wave PAW DFT in VASP 6.6.1, with the potentials In_d, Ga_d_GW, Zn, O and H, at 450 eV, in a periodic amorphous cell of about 72 metal atoms, made self-consistent at the one k-point (¼, ¼, ¼). Each run begins with a rough one in PBEsol, which in a charged cell gives a BRMIX warning, as it starts from neutral atoms. Every run is a single point at a structure that r²SCAN relaxed in our DFT code, in a cell that a learned potential had quenched. A defect's structure is a minimum from a search about one site. It needn't be the lowest there, nor its charge the stable one. The cell has one defect for about 100 O, and a uniform background cancels any charge. Its O are matched to the perfect film's by the least movement, which also names any vacant site, and a distance from the defect is from the nearest of that site and its H. r²SCAN and LAK are meta-GGAs, and HSE06 is a screened hybrid. A shift is a core electron's binding energy, as XPS sees it, less its element's mean in the perfect cell. An initial-state shift has no hole, and is that of the depth of r²SCAN's 1s level, for the metals too. A shift with the hole comes from the cost in total energy of taking an electron from one atom's O 1s, In 3d, Ga 2p or Zn 2p shell and out of the cell, while the valence electrons relax, without spin, and the atoms and the other core electrons are held. That cost less the 1s level's depth is set against its mean over eight O, or two atoms of that metal, drawn at random from the perfect cell, and the difference is added to the initial-state shift. A defect's cell is aligned with the perfect one on the levels of the half of the atoms that lie furthest from the defect. The atoms described are any hydroxyl's O, the nearest metal to any H on metal and, where electrons are trapped, the nearby metal or pair of metals whose spheres gain most s electrons in r²SCAN. Beside an H, those must also match the metals that hold the electrons in our DFT code. If that leaves no O or no metal, the most changed one is added, which is that within 4 Å whose 1s level the defect moves most, up or down. In, Ga and Zn count as bonded to O within 2.65, 2.35 and 2.5 Å, and to H within 2.45, 2.2 and 2.25, and H to O within 1.3.", "film's_making": "The film is modelled by 7 cubic, periodic and stoichiometric cells of 162 atoms, with no surface and no hydrogen of their own. A learned potential cooled each from a melt, at 10 K/ps from 1,900 to 700 K, at no pressure. 5 more of this film's cells were dropped for beginning to crystallise. r²SCAN relaxed the cells to zero pressure, though a cube keeps a shear stress of about 1 GPa, and aged them: it put a vacancy (neutral, and +2) or a proton at each O, or a hydride beside each metal atom, relaxed, undid that and relaxed again, and kept any form that was over 0.04 eV lower with no O–O or metal–metal bond. A wider search can still find lower ones. A sputtered or ALD film isn't made so, and its structure may differ.", "known_errors": "An initial-state shift can have the wrong sign beside a defect: in our first 450 or so defects, r²SCAN's hole added 0.4 to 1.0 eV at a hydroxyl, and took 0.3 to 1.0 eV from a metal with trapped electrons, 0.2 ± 0.1 from a hydride's metal and 0.1 ± 0.2 from an O beside a vacancy. Beside a charged defect that was alone, with no free carriers, the shifts would be roughly 0.2 eV higher for each positive charge and lower for each negative one, which can be 100% of them, and that isn't added. The few drawn atoms leave the zero of the shifts with a hole unsure by about 0.04 eV, or 8% of a shift of 0.5 eV. In five defects' cells, a cutoff of 600 eV or four k-points moved r²SCAN's shifts by at most 0.01 eV, or 2% of their mean size. Between gases, such shifts were within about 5% of those of PySCF with all electrons, though each metal had only two or three gases. No larger cell was tried, and no second code has repeated a film.", "lab_check": "Against hydroxyls' measured O 1s shifts in eight crystalline hydroxides and oxyhydroxides, r²SCAN's were 14% (0.16 eV) off on average, mostly too small, which passes our bar of 25%. LAK's and HSE06's were 12% off. In amorphous InGaZnO₄, ZnGa₂O₄ and ZnAl₂O₄, seven separations of O 1s from a metal's line, less the same in that metal's own oxide, were 92% (0.23 eV) off in r²SCAN, which misses that bar, though the sources themselves scatter by 0.1 to 0.3 eV. The shifts of metal–metal bonds in GaSe and InSe had the right sign and were 33% too small, but are too few for a test. No shift at a vacancy or a hydride was checked.", "series": "XPS shifts: oxygen vacancies in amorphous In–Zn oxide (In:Zn = 1:1)", "cell": {"name": "cell 2, site 108", "atoms_with_no_defect": "In36 Zn36 O90", "side_Å": 12.77, "film's_density_g/cm³": 6.32}, "charge": "+2", "metals_about_the_vacant_site_in_the_perfect_film": "In3", "atoms_within_4_Å_of_the_defect_or_described_below,_by_their_numbers_in_this_cell,_xyz_in_Å": "the vacant site: 0.00 0.00 0.00; In 29: 0.44 -0.42 1.78; O 72: -0.60 1.31 1.41; In 16: -1.73 1.21 -0.36; O 90: 1.55 -1.46 0.40; O 98: -1.92 -0.90 -1.33; In 18: 1.44 -1.43 -1.64; O 118: 1.87 0.71 -1.82; Zn 42: 2.27 1.80 -0.20; O 107: -1.38 -2.16 1.40; O 153: 2.16 1.05 1.69; O 115: -0.72 2.41 -1.79; Zn 53: 0.27 1.20 -3.06; O 73: 0.21 -0.82 -3.28; In 10: -1.70 -2.91 -0.65; O 160: 0.32 -3.32 -1.34; Zn 70: 0.24 3.08 1.97; O 106: 1.36 3.47 0.38; O 94: 0.37 -1.58 3.48; Zn 49: -1.77 -0.85 -3.37; O 99: -3.79 0.91 -0.83; O 151: -2.76 2.78 0.78", "atoms": [{"line": "O 1s of atom 107", "is": "the most changed O within 4 Å", "neighbours_(and_how_many_O_each_metal_has)": "In at 2.07 Å (5 O), Zn at 2.12 Å (4 O), In at 2.21 Å (6 O), In at 2.55 Å (5 O)", "from_the_defect_Å": 2.93, "in_the_perfect_film": "Zn at 1.98 Å (4 O), In at 2.05 Å (5 O), In at 2.16 Å (6 O)", "moved_from_there_Å": 0.3, "initial-state_shift_in_r²SCAN_eV": 0.22, "of_which_the_change_from_the_perfect_film_eV": 0.45, "shift_with_the_hole_eV": {"r²SCAN": 0.11, "LAK": 0.14, "HSE06": 0.12}}, {"line": "Zn 2p of atom 70", "is": "the most changed metal within 4 Å", "neighbours": "O at 1.97, 1.99, 2.04 and 2.11 Å; nearest metal In at 3.13 Å", "from_the_defect_Å": 3.66, "in_the_perfect_film": "O at 1.91, 1.92, 2.00 and 2.10 Å; nearest metal In at 3.01 Å", "moved_from_there_Å": 0.5, "initial-state_shift_in_r²SCAN_eV": 0.56, "of_which_the_change_from_the_perfect_film_eV": 0.39, "shift_with_the_hole_eV": {"r²SCAN": 0.61, "LAK": 0.63, "HSE06": 0.64}}], "other_atoms_within_4_Å": {"columns": "the atom (and its neighbours), its distance from the defect in Å, its initial-state shift in r²SCAN, and the change in that from the perfect film, in eV", "rows": ["In 29 (5 O, was 4 O) 1.88 0.14 -0.10", "O 72 (In2Zn) 2.01 0.31 0.23", "In 16 (5 O) 2.14 0.50 0.03", "O 90 (In2Zn, was In2Zn2) 2.16 -0.18 -0.04", "O 98 (In3Zn) 2.50 0.17 0.36", "In 18 (5 O, was 6 O) 2.61 0.01 0.12", "O 118 (InZn3) 2.71 0.19 0.22", "Zn 42 (4 O) 2.90 0.25 -0.02", "O 153 (In2Zn2) 2.93 0.14 -0.14", "O 115 (In2Zn2) 3.09 0.36 0.12", "Zn 53 (4 O) 3.30 0.41 0.18", "O 73 (InZn3) 3.38 0.17 0.10", "In 10 (6 O) 3.43 0.01 0.28", "O 160 (In4) 3.59 0.57 -0.07", "O 106 (In2Zn2) 3.74 0.27 -0.03", "O 94 (In2Zn, was In2Zn2) 3.84 -0.11 -0.44", "Zn 49 (4 O) 3.90 0.13 0.20", "O 99 (In4) 3.98 0.11 -0.06", "O 151 (In3Zn) 4.00 0.12 -0.29"]}, "initial-state_shifts_in_r²SCAN_of_the_cell's_89_O": {"mean_change_from_the_perfect_film_of_the_13_within_4_Å_eV": 0.03, "greatest_eV": {"here": 0.57, "at_the_same_sites_in_the_perfect_film": 0.64}, "number_over_+0.8_eV": {"here": 0, "at_the_same_sites_in_the_perfect_film": 0}}, "rough_addition_to_the_shifts_beside_the_defect_if_it_were_alone,_with_no_background_or_free_carriers,_as_a_point_charge_in_the_film's_calculated_static_permittivity_eV": 0.36, "mean_seconds_for_one_hole_on_16_vCPUs,_with_the_last_two_starting_from_r²SCAN's_orbitals": {"the start in PBEsol": 239, "r²SCAN": 560, "LAK": 580, "HSE06": 2330}, "run_times": ["r²SCAN ground state, with core levels and field gradients, in VASP, 2 runs (161 to 162 atoms): 727 to 1,083 s each on 16 vCPUs (AMD EPYC).", "single points with a core hole in r²SCAN, then LAK, then HSE06, in VASP, 2 runs (161 atoms): 3,017 to 4,405 s each on 16 vCPUs (AMD EPYC, Intel Xeon).", "LAK ground state, with core levels and field gradients, in VASP (161 atoms): 1,207 s on 16 vCPUs (AMD EPYC).", "HSE06 ground state, with core levels and field gradients, in VASP (161 atoms): 2,478 s on 16 vCPUs (Intel Xeon)."]}